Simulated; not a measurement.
{"formula": "Ti2NbFe", "space_group": "P4/mmm", "property": "optical response and colour of a metal", "method": {"name": "r²SCAN", "program": "dft", "known_error": "In our tests on 21 metals, its reflectance near 633 nm missed the measured one by 4 percentage points in the median, but by 19 to 28 in copper, TiN and AuAl₂, and in an earlier test by 38 in VN."}, "notes": ["The spectrum is that of independent particles, without local fields or spin–orbit coupling. The free electrons' damping isn't calculated, but taken as 0.1 eV. The transitions between bands are smeared by 0.1 eV, and their lifetimes, which would smooth peaks and dips, are left out.", "A reflectance is a flat surface's at normal incidence, and the colour is that of its mirror reflection in daylight. They and ε are means over polarisations. The film is free-standing and has that mean ε, and the sunlight is AM1.5G. The sphere is far smaller than the wavelength, and a value for a range is a mean over photon energy. The dip is the lowest clear local minimum from 390 to 750 nm, and its place is only rough.", "These are the figures of the magnetic order that is given, and can change much with that order. The plasma energy and colour can be far off if the moments are false.", "The lowest plasmon is taken as the first energy at which ε₁ rises through zero with an ε₂ under 2, or under 5 if that zero is sharp. The strongest peak of energy loss can lie far higher. Over 8 eV ε₁ often grazes zero, so the plasmon can be many eV wide, and another zero could have counted. Its energy hasn't been tested against measurement.", "The remaining notes are on the crystal's structure and ground state.", "r²SCAN puts the magnetic metals Cr, Fe and Co too low in energy beside many of their compounds, so one that has been made can seem unstable, most of all where that element is among its competing phases.", "r²SCAN can give a metal moments that are too large, or that the real one lacks, and can choose the wrong order."], "structure": {"cell": {"a": 2.996, "c": 6.853}, "sites": [["Ti", "2g", 0, 0, 0.2894], ["Nb", "1c", 0.5, 0.5, 0], ["Fe", "1d", 0.5, 0.5, 0.5]], "relaxed_in": "r²SCAN", "starting_structure": "a calculated one from the Alexandria database"}, "values": {"unscreened_plasma_energy_of_free_electrons_eV": 4.64, "least_unscreened_plasma_energy_over_polarisations_eV": 3.62, "polarisation_of_plasmon_and_onset": "across c", "lowest_plasmon_eV": 10.13, "interband_onset_eV": null, "reflectance_percent": {"450 nm": 53, "550 nm": 56, "633 nm": 60, "650 nm": 61}, "permittivity_at_633_nm": {"ε1": -3.9, "ε2": 24}, "dip_in_reflectance": {"wavelength_nm": 460, "reflectance_percent": 53}, "interband_ε2": {"0.5 eV": 59, "0.75 eV": 52, "1 eV": 47, "1.25 eV": 45, "1.5 eV": 39, "2 eV": 23, "3 eV": 24, "5 eV": 10}, "plasmonic_quality_−ε1/ε2_at_633_nm": 0.16, "colour_CIELAB": {"L*": 80, "a*": 1, "b*": 3, "C*": 3}, "sunlight_absorbed_by_an_opaque_piece_percent": 38, "daylight_through_a_10_nm_film_percent": 19, "width_of_hyperbolic_range_eV": 0.0, "absorption_of_a_small_sphere_in_water_um2_per_um3": {"400 to 700 nm": 11, "700 to 1350 nm": 3.5}, "mean_interband_ε2_from_800_to_2500_nm": 48}, "ground_state": {"method": "r²SCAN", "program": "dft", "energy_above_hull_meV_per_atom": 48, "magnetic_order": "ferrimagnetic"}, "notes_on_the_results": {"notes": ["The free electrons' plasma energy is 4.64 eV (5.1 across c and 3.6 along c). The plasmon is given for light polarised across c, where the crystal conducts best. That polarisation's ε₁ first rises through zero at 2.52 eV, but with an ε₂ of 18 that is too damped to count as a plasmon. The lowest zero that is sharp, or has little loss, is the plasmon at 10.13 eV.", "For light polarised across c, the ε₂ of the transitions between bands is already over 1 at 0.3 eV, the lowest energy that is looked at, so no onset is given. A clear window, in which it stays under 1 just above the plasmon, is looked for only where the plasmon lies under 5 eV.", "The absorption of a small sphere of it in water has no strong, clear peak between 0.5 and 5 eV, but rises to 39 μm² per μm³ by 5 eV. The sphere's plasmon needs ε₁ near −3.5 and a small ε₂.", "From 0.77 eV to 1.72 eV, ε₁ is negative for one polarisation and positive for another, and that is the widest of several such stretches. But to count as hyperbolic it has to be larger in size than ε₂ in both, and no such range is 0.05 eV wide. Within that stretch it comes nearest at 1.37 eV, where ε is −9.0 + 42i across c and 10 + 46i along c."]}, "run_times": {"this_property": ["r²SCAN single point with independent-particle optics (4 atoms, 3,456 k-points, 68 bands, k·p interpolation between the k-points, spin-polarised): 2.1 min on 4 vCPUs (AMD EPYC)."]}}